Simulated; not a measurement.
{"material": "amorphous Si₀.₈P₀.₂O₂.₁ on monolayer MoSe₂", "family": "amorphous insulators on monolayer channels", "design": {"channel": "MoSe2", "host": "Si", "guest": "P", "share": 0.2, "nitrogen": 0}, "what": "one cell of amorphous Si₀.₈P₀.₂O₂.₁", "formula": "O84P8Si32", "method": "Quenched from the melt with the learned potential PET-MAD, which also gave the vibrations, and relaxed with its cell in r²SCAN (our DFT code). The gap with vibrations is from one snapshot, so its difference from the gap at rest is noisy. A gap is at Γ. It passes over one filled level for every 20 anions, and up to as many empty ones that are spread over fewer than ten atoms. The optical permittivity is from r²SCAN in VASP.", "check_against_measurements": {"summary": "This method failed its check, against 20 barriers for holes by photoemission on MoS₂ and WS₂ of one or more layers. A change of insulator was 1.31 eV off (root mean square), where 0.5 was allowed and predicting no change gives 1.28. The values were 1.0 eV off, and the worst, one each of TiO₂ and ZnO, 2.5 eV. Three changes of channel on silica were 0.95 eV off, against 0.57. Six conduction edges by internal photoemission were from 0.4 eV too low to 1.4 eV too high. These figures are from before hydrogen was tethered to the anions in the melt. The channel's gap, which the barrier for electrons subtracts, is unchecked, as are the density, the permittivity and the bonds.", "properties": {}}, "caveats": ["By our own rule, a cell is partly crystallised if its cations' strongest Bragg peak is over half a perfect crystal's. Glassy ones have 0.15 to 0.4 of it, and some lie between.", "The hybrid's gaps of these glasses can miss those of real films by about 2 eV either way. Silica's is 9.9 eV against a measured 8.9 (Afanas'ev and Stesmans, 2000)."], "quench_ps": 13.8, "partly_crystallised": false, "density_g_cm3": 2.162, "optical_permittivity_zz": 2.091, "gap_ev": {"r2scan": 5.875, "hse06": 6.972, "dielectric_dependent_pbe0": 10.12, "dielectric_dependent_pbe0_with_vibrations": 9.643}, "cations": {"P": {"anions_around": 4.0, "median_bond_angstrom": 1.562}, "Si": {"anions_around": 4.031, "median_bond_angstrom": 1.617}}, "largest_force_left_ev_angstrom": 0.057, "structure_from_learned_potential": {"lattice_angstrom": [[12.439, 0.0, 0.0], [0.0, 12.439, 0.0], [0.0, 0.0, 12.439]], "sites_fractional": [["Si", 0.4996, 0.0578, 0.42], ["O", 0.7664, 0.2409, 0.3563], ["O", 0.3053, 0.5454, 0.7297], ["O", 0.9497, 0.0135, 0.0736], ["Si", 0.3403, 0.2596, 0.1485], ["P", 0.2952, 0.479, 0.8345], ["O", 0.2247, 0.9103, 0.7554], ["O", 0.1567, 0.2741, 0.9346], ["Si", 0.9026, 0.2706, 0.8736], ["Si", 0.3385, 0.9117, 0.3078], ["Si", 0.2102, 0.6536, 0.968], ["O", 0.3236, 0.9058, 0.9822], ["O", 0.0902, 0.6211, 0.3671], ["O", 0.6137, 0.5693, 0.4463], ["O", 0.7144, 0.0722, 0.243], ["Si", 0.5328, 0.8424, 0.5091], ["Si", 0.6153, 0.1428, 0.7494], ["O", 0.4038, 0.8334, 0.5337], ["Si", 0.1319, 0.0391, 0.358], ["Si", 0.3125, 0.7562, 0.4742], ["O", 0.5651, 0.9692, 0.4939], ["Si", 0.2551, 0.8547, 0.0787], ["O", 0.2568, 0.7251, 0.0654], ["O", 0.792, 0.3338, 0.8913], ["O", 0.0752, 0.0104, 0.2448], ["O", 0.1694, 0.447, 0.8358], ["O", 0.9317, 0.205, 0.9818], ["O", 0.1073, 0.5878, 0.014], ["O", 0.7531, 0.5944, 0.0902], ["O", 0.5972, 0.7864, 0.6065], ["O", 0.5786, 0.469, 0.6313], ["O", 0.447, 0.9821, 0.3273], ["O", 0.2286, 0.0868, 0.8736], ["Si", 0.5648, 0.3038, 0.1227], ["O", 0.7278, 0.9146, 0.9556], ["O", 0.8722, 0.8907, 0.4919], ["O", 0.8574, 0.7447, 0.9932], ["O", 0.3416, 0.7885, 0.3504], ["O", 0.8751, 0.0657, 0.3795], ["Si", 0.29, 0.0211, 0.7808], ["Si", 0.64, 0.2698, 0.357], ["O", 0.3689, 0.3892, 0.8485], ["O", 0.6565, 0.6239, 0.731], ["O", 0.5696, 0.1735, 0.1122], ["Si", 0.8616, 0.7627, 0.5103], ["Si", 0.7218, 0.9409, 0.8288], ["O", 0.598, 0.9688, 0.1064], ["P", 0.3383, 0.3779, 0.5156], ["P", 0.6448, 0.649, 0.1363], ["Si", 0.2541, 0.7833, 0.7744], ["O", 0.1279, 0.5973, 0.5693], ["O", 0.8904, 0.175, 0.1933], ["O", 0.4109, 0.9864, 0.8201], ["O", 0.3148, 0.9019, 0.1822], ["O", 0.2607, 0.4542, 0.5654], ["P", 0.6722, 0.4993, 0.7139], ["O", 0.3344, 0.6329, 0.5114], ["O", 0.5107, 0.1543, 0.6745], ["Si", 0.663, 0.343, 0.8948], ["P", 0.1197, 0.3293, 0.8274], ["O", 0.2883, 0.3252, 0.4158], ["O", 0.2975, 0.5636, 0.9288], ["O", 0.5744, 0.7739, 0.4044], ["O", 0.6245, 0.0265, 0.8083], ["P", 0.0122, 0.5297, 0.0685], ["Si", 0.8832, 0.1262, 0.0715], ["O", 0.6242, 0.3558, 0.0188], ["Si", 0.8154, 0.1387, 0.2937], ["Si", 0.0727, 0.0042, 0.1149], ["O", 0.2338, 0.3165, 0.2059], ["O", 0.4399, 0.3385, 0.126], ["O", 0.6973, 0.8242, 0.7803], ["O", 0.8065, 0.7363, 0.6249], ["O", 0.7221, 0.1504, 0.6742], ["O", 0.1785, 0.7707, 0.4777], ["O", 0.3189, 0.1935, 0.0397], ["O", 0.0548, 0.0074, 0.4576], ["Si", 0.6282, 0.8725, 0.0262], ["Si", 0.416, 0.8792, 0.895], ["O", 0.9048, 0.0739, 0.5925], ["O", 0.7803, 0.7088, 0.4229], ["O", 0.57, 0.161, 0.3811], ["O", 0.6555, 0.7688, 0.1009], ["O", 0.1353, 0.1063, 0.0648], ["Si", 0.2534, 0.246, 0.3165], ["O", 0.1442, 0.2727, 0.7282], ["Si", 0.2557, 0.5915, 0.612], ["P", 0.8623, 0.6408, 0.045], ["O", 0.7782, 0.4654, 0.6773], ["Si", 0.9268, 0.0083, 0.4827], ["O", 0.9138, 0.541, 0.9806], ["Si", 0.3976, 0.1595, 0.6131], ["O", 0.6315, 0.4507, 0.8234], ["O", 0.2423, 0.9736, 0.3696], ["O", 0.6116, 0.2377, 0.8386], ["O", 0.3573, 0.1852, 0.2598], ["Si", 0.6911, 0.7417, 0.6834], ["O", 0.6137, 0.3281, 0.2421], ["O", 0.9512, 0.6228, 0.1387], ["Si", 0.2104, 0.1622, 0.9758], ["O", 0.3765, 0.7783, 0.8233], ["O", 0.7567, 0.1088, 0.0431], ["O", 0.8279, 0.9937, 0.7751], ["O", 0.1309, 0.8945, 0.0763], ["Si", 0.8411, 0.1021, 0.7013], ["O", 0.1608, 0.1677, 0.3602], ["O", 0.405, 0.1096, 0.4939], ["O", 0.9839, 0.7192, 0.5113], ["P", 0.095, 0.6719, 0.4726], ["O", 0.3047, 0.0978, 0.6771], ["O", 0.5282, 0.8473, 0.9488], ["Si", 0.6592, 0.6767, 0.3866], ["O", 0.2488, 0.7187, 0.6653], ["O", 0.6258, 0.3557, 0.4531], ["O", 0.5498, 0.5906, 0.1028], ["O", 0.4406, 0.4378, 0.4777], ["Si", 0.6587, 0.0808, 0.1256], ["O", 0.6687, 0.6508, 0.2589], ["O", 0.9989, 0.3569, 0.8512], ["Si", 0.5693, 0.4607, 0.5008], ["O", 0.177, 0.7286, 0.867], ["O", 0.0305, 0.4251, 0.1148], ["O", 0.9031, 0.1904, 0.772], ["O", 0.3698, 0.2886, 0.5956]]}, "structure_after_r2scan": {"lattice_angstrom": [[12.456, -0.195, 0.09], [-0.195, 12.234, 0.317], [0.09, 0.317, 12.563]], "sites_fractional": [["Si", 0.4987, 0.0668, 0.4124], ["O", 0.7707, 0.2462, 0.3466], ["O", 0.3177, 0.5304, 0.7283], ["O", 0.9452, 0.0052, 0.0816], ["Si", 0.3401, 0.2619, 0.1413], ["P", 0.295, 0.4788, 0.8418], ["O", 0.2202, 0.913, 0.7559], ["O", 0.1474, 0.2723, 0.9334], ["Si", 0.9021, 0.2623, 0.8635], ["Si", 0.3397, 0.9171, 0.3055], ["Si", 0.2095, 0.6523, 0.9747], ["O", 0.3099, 0.9127, 0.9843], ["O", 0.0972, 0.6395, 0.3785], ["O", 0.6147, 0.5805, 0.4387], ["O", 0.7161, 0.0688, 0.2506], ["Si", 0.5403, 0.856, 0.5143], ["Si", 0.6135, 0.1284, 0.738], ["O", 0.4105, 0.8442, 0.5382], ["Si", 0.1321, 0.0403, 0.3549], ["Si", 0.3196, 0.7654, 0.4826], ["O", 0.5697, 0.9852, 0.4889], ["Si", 0.2503, 0.8517, 0.0858], ["O", 0.2581, 0.7206, 0.0705], ["O", 0.7912, 0.3234, 0.8729], ["O", 0.0713, 0.0063, 0.2485], ["O", 0.1674, 0.4529, 0.8392], ["O", 0.9301, 0.1951, 0.9724], ["O", 0.1117, 0.5751, 0.0273], ["O", 0.7598, 0.5936, 0.1176], ["O", 0.6047, 0.8066, 0.6147], ["O", 0.5782, 0.453, 0.6131], ["O", 0.4489, 0.9899, 0.3224], ["O", 0.2231, 0.0926, 0.8693], ["Si", 0.5697, 0.2929, 0.1107], ["O", 0.7218, 0.9088, 0.9518], ["O", 0.8743, 0.8934, 0.4975], ["O", 0.8711, 0.7741, 0.1032], ["O", 0.3464, 0.7937, 0.3579], ["O", 0.8818, 0.0737, 0.3796], ["Si", 0.2835, 0.0282, 0.779], ["Si", 0.6465, 0.2787, 0.339], ["O", 0.3609, 0.3867, 0.8721], ["O", 0.6385, 0.6132, 0.7114], ["O", 0.569, 0.1586, 0.116], ["Si", 0.8666, 0.763, 0.518], ["Si", 0.7164, 0.9248, 0.8235], ["O", 0.6101, 0.9474, 0.1229], ["P", 0.3388, 0.3829, 0.5054], ["P", 0.6471, 0.6427, 0.1541], ["Si", 0.2491, 0.7851, 0.7828], ["O", 0.1323, 0.5954, 0.5776], ["O", 0.8917, 0.1757, 0.1861], ["O", 0.4033, 0.9994, 0.8217], ["O", 0.3161, 0.8994, 0.1829], ["O", 0.2643, 0.4552, 0.5596], ["P", 0.6662, 0.4901, 0.6957], ["O", 0.3421, 0.642, 0.526], ["O", 0.5125, 0.1494, 0.6618], ["Si", 0.6623, 0.325, 0.8785], ["P", 0.1199, 0.3318, 0.8245], ["O", 0.2853, 0.3304, 0.4094], ["O", 0.2971, 0.5712, 0.925], ["O", 0.5842, 0.789, 0.4148], ["O", 0.6181, 0.0038, 0.7896], ["P", 0.999, 0.5271, 0.0559], ["Si", 0.8827, 0.1198, 0.0711], ["O", 0.6261, 0.3396, 0.0003], ["Si", 0.8185, 0.1416, 0.2912], ["Si", 0.0673, 0.9945, 0.1213], ["O", 0.2396, 0.3272, 0.197], ["O", 0.4478, 0.3328, 0.1152], ["O", 0.6979, 0.7992, 0.7928], ["O", 0.8053, 0.7321, 0.6301], ["O", 0.724, 0.1456, 0.6676], ["O", 0.1869, 0.7797, 0.495], ["O", 0.3127, 0.1957, 0.0373], ["O", 0.0586, 0.0076, 0.459], ["Si", 0.6223, 0.8662, 0.0276], ["Si", 0.4059, 0.8908, 0.9008], ["O", 0.9089, 0.078, 0.589], ["O", 0.7886, 0.7131, 0.4283], ["O", 0.5672, 0.1733, 0.3678], ["O", 0.6339, 0.7409, 0.0732], ["O", 0.1331, 0.0962, 0.0623], ["Si", 0.2532, 0.254, 0.3101], ["O", 0.1565, 0.2828, 0.7281], ["Si", 0.2596, 0.5899, 0.6209], ["P", 0.8715, 0.6566, 0.0953], ["O", 0.7759, 0.4712, 0.6617], ["Si", 0.931, 0.0131, 0.483], ["O", 0.9153, 0.6035, 0.9881], ["Si", 0.3992, 0.1599, 0.6033], ["O", 0.6257, 0.4313, 0.8032], ["O", 0.2435, 0.9781, 0.3632], ["O", 0.6109, 0.2145, 0.8321], ["O", 0.3524, 0.1879, 0.2565], ["Si", 0.6882, 0.7367, 0.6848], ["O", 0.6287, 0.3279, 0.2186], ["O", 0.9577, 0.5862, 0.1619], ["Si", 0.2065, 0.161, 0.9731], ["O", 0.37, 0.787, 0.8334], ["O", 0.7558, 0.1001, 0.048], ["O", 0.8228, 0.9807, 0.7658], ["O", 0.1248, 0.8825, 0.0922], ["Si", 0.841, 0.0964, 0.6955], ["O", 0.1566, 0.1726, 0.3508], ["O", 0.4031, 0.1117, 0.4866], ["O", 0.989, 0.7216, 0.5252], ["P", 0.1008, 0.6797, 0.4856], ["O", 0.3012, 0.1028, 0.6706], ["O", 0.5156, 0.8657, 0.9581], ["Si", 0.6665, 0.6946, 0.389], ["O", 0.2467, 0.7097, 0.685], ["O", 0.6282, 0.3682, 0.4264], ["O", 0.5622, 0.5589, 0.1586], ["O", 0.4405, 0.4463, 0.4598], ["Si", 0.6604, 0.0691, 0.1348], ["O", 0.6768, 0.6957, 0.2599], ["O", 0.9977, 0.3539, 0.835], ["Si", 0.5695, 0.4633, 0.4835], ["O", 0.1686, 0.7327, 0.879], ["O", 0.9845, 0.4096, 0.0557], ["O", 0.9045, 0.1803, 0.7675], ["O", 0.3772, 0.2914, 0.5833]]}, "run_times": ["r²SCAN and HSE06 on the channel in our DFT code, 2 runs (3 to 12 atoms): 10 to 58 s each on 16 vCPUs (AMD EPYC).", "melt, quench and vibrations of the glass with PET-MAD, 6 runs (124 atoms): 1,257 to 6,115 s each on 4 vCPUs (AMD EPYC, Intel Xeon).", "r²SCAN relaxation of the glass in our DFT code, 6 runs (124 atoms): 129 to 330 s each on 16 vCPUs (AMD EPYC, Intel Xeon).", "levels of the glass in our DFT code, once with HSE06 and twice with dielectric-dependent PBE0, 6 runs (124 atoms): 301 to 378 s each on 16 vCPUs (AMD EPYC).", "melt and quench of the film with PET-MAD, 16 runs (136 atoms): 2,021 to 2,510 s each on 4 vCPUs (AMD EPYC).", "relaxation of the sheet on the film with PET-MAD and D3, 16 runs (172 atoms): 573 to 1,009 s each on 4 vCPUs (AMD EPYC).", "r²SCAN+rVV10 relaxation of the stack in our DFT code, 16 runs (172 atoms): 79 to 192 s each on 16 vCPUs (AMD EPYC, Intel Xeon)."]}